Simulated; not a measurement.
{"material": "amorphous Si₅₃Na₂₆Al₂₁ oxide", "family": "silicate glasses and oxynitrides", "design": {"base": "Si", "second": "Al", "second_percent": 21, "third": "Na", "third_percent": 26, "fourth": null, "fourth_percent": 0, "nitrogen": 0}, "nominal_atomic_percent": {"Al": 8.38, "Na": 10.38, "O": 60.08, "Si": 21.16}, "method": "The learned potential PET-MAD-S 1.6 cooled 6 melts of about 99 atoms (starting temperature 3800 to 4500 K) at 83 to 99 K/ps, with its pressure corrected to DFT's, to 45% of their starting temperature, and then to 300 K in a few ps. r²SCAN+rVV10 then relaxed each glass's atoms and volume at 0 K. Springs kept the hot anions from pairing. So fast a quench leaves more disorder than a real glass has, and the composition may really crystallise or unmix. VASP then calculated the cells in r²SCAN+rVV10 at one k-point, without spin. A cell counts as relaxed if no force is over 0.15 eV/Å. A learned potential proposes how the ions follow a strain or a field, and directions in which it slides are pinned. That can leave one cell's modulus a fifth too high. The moduli are Voigt's averages, an upper bound. Neighbours are counted within 1.32 times the cation's usual distance to its three nearest anions, and their means are over the cations. The mean bond length averages each kind of bond's median. The formation energy is from the elements' crystals and molecules, whose runs had their own cutoff and k-meshes, with no correction. The electrons' responses are plain r²SCAN's. The spectrum is of independent electrons on a finer mesh, with the empty bands raised by HSE06's shift. Tauc's line is fitted where α is 30,000 to 200,000 per cm, and no gap is given where it ends well below the cells' lowest transitions. The index is at 633 nm, from ε∞ in a finite field, with that spectrum's dispersion.", "check_against_measurements": {"summary": "Against measurements on dense films and bulk glasses of oxides and oxynitrides, this method's mean error, and its root-mean-square error in a change, were: density 1% low and 5% (45 cases); Young's modulus 18% low and 21% (29 cases); index 1% high and 3% (34 cases); dielectric constant κ 3% low and 37% (76 cases); Tauc gap 13% low and 23% (31 cases, and 1 with no value). Over amorphous materials of all sorts, they were 1% high and 2% for 50 bond lengths, and 1% high and 13% for 53 coordination numbers. No formation energy or thermal conductivity was compared.", "properties": {"density": {"bar": "met", "least_change_taken_as_resolved": "12%"}, "Young's modulus": {"bar": "missed, with an error in a change of 21% (23% among films), against a bar of 11% and 64% for predicting no change", "least_change_taken_as_resolved": "26%"}, "refractive index": {"bar": "missed, with an error in a change of 4.1% among films, against a bar of 3.5% and 19% for predicting no change", "least_change_taken_as_resolved": "7%"}, "dielectric constant κ": {"bar": "missed, with an error in a change of 37% (45% among films), against a bar of 15% and 90% for predicting no change", "least_change_taken_as_resolved": "57%"}, "Tauc gap": {"bar": "missed, with an error in a change of 23%, against a bar of 9% and 39% for predicting no change", "least_change_taken_as_resolved": "26%"}, "mean bond length": {"bar": "missed, with an error in a change of 2.7% among films, against a bar of 2% and 22% for predicting no change", "least_change_taken_as_resolved": "4%"}, "mean coordination number": {"bar": "missed, with an error in a change of 13% (15% among films), against a bar of 10% and 69% for predicting no change", "least_change_taken_as_resolved": "17%"}}}, "density_g_per_cm3": {"mean": 2.36, "standard_error": 0.031, "cells": 6}, "youngs_modulus_gpa": {"mean": 58.132, "standard_error": 1.888, "cells": 6}, "refractive_index": {"mean": 1.495, "standard_error": 0.008, "cells": 4}, "static_dielectric_constant": {"mean": 5.586, "standard_error": 0.212, "cells": 4}, "tauc_gap_ev": {"mean": 6.262, "standard_error": 0.082, "cells": 4}, "mean_coordination": {"mean": 4.34, "standard_error": 0.047, "cells": 6}, "mean_bond_length_angstrom": {"mean": 1.918, "standard_error": 0.012, "cells": 6}, "formation_energy_ev_per_atom": {"mean": -2.92, "standard_error": 0.008, "cells": 6}, "reuss_lower_bound_on_youngs_modulus_gpa": 53.711, "neighbours": {"Al": {"O": {"number": 4.02, "median_distance_angstrom": 1.757}}, "Na": {"O": {"number": 5.274, "median_distance_angstrom": 2.468}}, "O": {"Al": {"number": 0.561, "median_distance_angstrom": 1.757}, "Na": {"number": 0.913, "median_distance_angstrom": 2.468}, "Si": {"number": 1.411, "median_distance_angstrom": 1.625}}, "Si": {"O": {"number": 4.008, "median_distance_angstrom": 1.625}}}, "spectrum": {"note": "Near and below the gap it includes the defect states that so fast a quench leaves.", "photon_energy_ev": [5.3, 5.8, 6.3, 6.8, 7.3, 7.8, 8.3, 8.8, 9.3], "epsilon_2": [0.001, 0.008, 0.036, 0.075, 0.152, 0.284, 0.457, 0.619, 0.835]}, "notes_on_the_results": {"remarks": ["HSE06's highest filled and lowest empty levels at Γ, which may be a defect's, lie 5.67, 5.47, 4.95, 5.10 eV apart in the cells. It puts the six levels on each side of the gap 1.06 eV further apart, on average, than r²SCAN does.", "Tauc's line is fitted to the cells' mean r²SCAN spectrum of independent electrons, raised by that much, where α is 30,000 to 200,000 cm⁻¹. α first reaches 10,000 cm⁻¹ at 6.50 eV and 100,000 cm⁻¹ at 8.25 eV.", "The cells' own indices are 1.495, 1.473, 1.512, 1.500, and those cells' mean density is 2.391 g/cm³."]}, "run_times": ["melt and quench on the learned potential PET-MAD-S 1.6 (with VASP's single points, to correct its pressure), 6 runs (98 to 102 atoms): 3,934 to 4,317 s each on 4 vCPUs (AMD EPYC).", "r²SCAN+rVV10 relaxation in VASP, 6 runs (98 to 102 atoms): 631 to 2,565 s each on 16 vCPUs (AMD EPYC, Intel Xeon).", "r²SCAN response to a field in VASP, 4 runs (98 to 102 atoms): 1,146 to 2,067 s each on 16 vCPUs (AMD EPYC).", "r²SCAN+rVV10 force constants in VASP, 4 runs (98 to 102 atoms): 949 to 1,215 s each on 16 vCPUs (AMD EPYC, Intel Xeon).", "r²SCAN+rVV10 elastic constants in VASP, 6 runs (98 to 102 atoms): 1,271 to 2,330 s each on 16 vCPUs (AMD EPYC, Intel Xeon).", "HSE06 levels in VASP, 4 runs (98 to 102 atoms): 147 to 251 s each on 16 vCPUs (AMD EPYC, Intel Xeon).", "r²SCAN optical spectrum in VASP, 4 runs (98 to 102 atoms): 290 to 676 s each on 16 vCPUs (AMD EPYC, Intel Xeon).", "r²SCAN response to a field in VASP (again, by damped steps, as the Born charges had missed their sum rule), 2 runs (98 to 102 atoms): 1,814 to 2,909 s each on 16 vCPUs (AMD EPYC)."]}